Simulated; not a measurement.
{"formula": "Rb2AmTa2O7", "space_group": "I4/mmm", "property": "electric field gradients and quadrupole couplings", "method": {"name": "r²SCAN", "program": "dft", "known_error": "In our tests on 74 crystals, none a known magnet or with a U, 83 quadrupole couplings lay typically 10% from the measured ones, but small ones can be far off, and in four salts with nearly degenerate d orbitals Fe's Mössbauer splittings were mostly 1.6 to 3 times too large."}, "notes": ["The gradients are for atoms at rest. Vzz is the tensor's principal value of largest size. A coupling is the size of eQVzz/h, for the isotope's tabulated quadrupole moment Q (Stone, IAEA, INDC(NDS)-0833, 2021). A site's number counts its element's sites in the structure's order.", "Spin–orbit coupling is left out, which can move the gradients at and beside Am and Ta. In our tests it moved some heavy elements' by next to nothing, and Bi's in Bi₂Se₃ by over half.", "The gradients are those of the magnetic state, whose order, uneven filling of the orbitals or slight distortion can give a site a gradient or an asymmetry that the structure's symmetry forbids. Where it makes a site's atoms differ, the largest is given. An NQR line leaves out the hyperfine field of that order, which would split it.", "The remaining notes are on the crystal's structure and ground state.", "Nearly all the compounds of Am from which the hull is built are copies of like elements' compounds, so a missing competing phase is likelier than usual.", "A partly filled 5f shell has several states in r²SCAN, and a calculation can end in one that is up to 0.1 eV per atom above the lowest, with another gap and another ranking of the magnetic orders. In our tests against measurement, r²SCAN bound trivalent americium too weakly, by about 0.8 eV for each Am atom, and tetravalent by 0.4. So it can make americium divalent where it really isn't.", "The ground state's moments on americium are the spins alone, without the orbital moments that spin–orbit coupling brings. In trivalent americium, the usual kind, the orbital moment cancels the spin, so americium may really have no moment.", "r²SCAN puts the filled 5f levels of americium too high and the empty ones too low, which can close a gap.", "The ground state's two gaps alone don't show whether spin–orbit coupling has inverted the bands.", "Without a U, r²SCAN can turn an insulating oxide or halide with moments into a metal.", "r²SCAN can give a metal moments that are too large, or that the real one lacks, and can choose the wrong order."], "caution": "Some of these results are doubtful; see the notes after them.", "values": {"sites": {"Rb": {"Vzz_1e21_V_per_m2": 2.84, "asymmetry": 0.0, "Vzz_axis": "along c (towards a neighbouring O)", "isotope": "87Rb", "quadrupole_coupling_size_MHz": 9.18, "highest_NQR_line_MHz": 4.59}, "Am": {"Vzz_1e21_V_per_m2": null}, "Ta": {"Vzz_1e21_V_per_m2": -20.2, "asymmetry": 0.0, "isotope": "181Ta", "quadrupole_coupling_size_MHz": 1545, "highest_NQR_line_MHz": 331}, "O1": {"Vzz_1e21_V_per_m2": null}, "O2": {"Vzz_1e21_V_per_m2": -2.53, "asymmetry": 0.0, "isotope": "17O", "quadrupole_coupling_size_MHz": 1.57, "highest_NQR_line_MHz": 0.47}, "O3": {"Vzz_1e21_V_per_m2": -2.39, "asymmetry": 0.79, "isotope": "17O", "quadrupole_coupling_size_MHz": 1.48, "highest_NQR_line_MHz": 0.405}}}, "structure": {"cell": {"a": 4.004, "c": 22.549}, "sites": [["Rb", "4e", 0, 0, 0.1929], ["Am", "2a", 0, 0, 0], ["Ta", "4e", 0, 0, 0.4071], ["O", "2b", 0, 0, 0.5], ["O", "4e", 0, 0, 0.3249], ["O", "8g", 0, 0.5, 0.0833]], "relaxed_in": "r²SCAN", "starting_structure": "a guess, made by putting other elements into another crystal's structure, with its cell estimated from like compounds, by learned potentials and a fit to DFT's volumes"}, "ground_state": {"method": "r²SCAN", "program": "dft", "energy_above_hull_meV_per_atom": 0, "magnetic_order": "antiferromagnetic"}, "notes_on_the_results": {"notes": ["In 10²¹ V/m², Vzz comes out as +0.51 (asymmetry 0.04) at Am. That isn't given as a value, since the f shell may be partly filled, and this calculation can't be relied on for which of its orbitals are filled.", "In 10²¹ V/m², Vzz comes out as +0.47 (asymmetry 0.00) at O1. That isn't given as a value, since it changes much with the k-points.", "At Ta, O2 and O3, a coarser mesh of k-points may change the gradient by up to a quarter, or by 0.04 × 10²¹ V/m² where it is small."]}, "run_times": {"this_property": ["r²SCAN single point with electric field gradients, 2 runs (24 atoms, spin-polarised): 62 s (280 k-points) and 2.3 min (512 k-points) on 16 vCPUs (Intel Xeon)."]}}